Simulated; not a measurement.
{"material": "amorphous Si₇₃Al₂₇ oxynitride with 19% N", "family": "silicate, aluminate and oxynitride glasses", "design": {"Al": 27, "Mg": 0, "Sr": 0, "La": 0, "Y": 0, "Sc": 0, "Ta": 0, "Ti": 0, "nitrogen": 19}, "nominal_atomic_percent": {"Si": 27.0, "Al": 9.99, "O": 51.03, "N": 11.97}, "method": "A learned potential (a NEP fitted to r²SCAN) cooled 16 melts of about 401 atoms from 3987 K at 7 K/ps in LAMMPS. Anions were kept from pairing in the melts, and any percentage of N in the name is of the anions. The densities and neighbours are the potential's, at 300 K, over the 16 that stayed amorphous. The mean coordination counts the anions around a cation, which lie within 2.4 Å of Al and 2.1 Å of Si, or 0.1 Å more for nitrogen. The neighbours are counted in the same way. The rest are means over small cells, which the potential quenched faster. r²SCAN in the DFT code relaxed the atoms without spin, in a cell whose volume the potential had set, and HSE06 was run on the result. A gap lies between a cell's highest filled and lowest empty levels at Γ, so tail and defect states count. The formation energy is from the elements' crystals and O₂ and N₂ molecules, with no correction. The quench is many orders of magnitude faster than any real melt's, and the glass has no hydrogen or pores, so a deposited film may be denser or lighter. This composition may crystallise, unmix or lose nitrogen when it is really melted.", "check_against_measurements": {"summary": "This method's density was compared with 56 measurements on bulk silicate, aluminate and oxynitride glasses, of which 23 were new after the potential's last refit. It was 4% low on average and 11% low at worst, in the only glass with Ta, and a change between two glasses was off by 3.7% (root mean square). Only one glass had Ti, and every one with nitrogen also had Mg, Sr, Sc, Y or La. The number density is the same quantity over the known mean mass, so it has the same errors. No deposited film was compared, and nor was any gap, formation energy or coordination number.", "properties": {"density": {"bar": "met", "least_change_taken_as_resolved": "8%"}, "number density": {"bar": "met", "least_change_taken_as_resolved": "8%"}}}, "density_g_per_cm3": {"mean": 2.535, "standard_error": 0.007}, "atoms_per_nm3": {"mean": 75.88, "standard_error": 0.213}, "mean_coordination": {"mean": 4.043, "standard_error": 0.005}, "formation_energy_ev_per_atom": {"mean": -2.53, "standard_error": 0.008}, "r2scan_gap_ev": {"mean": 3.918, "standard_error": 0.093}, "hse06_gap_ev": {"mean": 4.891, "standard_error": 0.1}, "each_glass_density_g_per_cm3": [2.519, 2.508, 2.521, 2.53, 2.546, 2.553, 2.489, 2.588, 2.531, 2.554, 2.569, 2.512, 2.523, 2.515, 2.586, 2.522], "neighbours": {"Al": {"O": {"number": 3.317, "distance_angstrom": 1.815}, "N": {"number": 0.85, "distance_angstrom": 1.887}}, "Si": {"O": {"number": 2.953, "distance_angstrom": 1.637}, "N": {"number": 1.044, "distance_angstrom": 1.726}}}, "small_cells": {"asked": 6, "relaxed": 6, "with_hse06": 6, "whose_relaxation_ended_early": 0, "with_crystalline_order": 0}, "run_times": ["a learned potential's quench at 7 K/ps in LAMMPS, 4 melts to a run, 4 runs (400 atoms): 3,718 to 4,152 s each on 4 vCPUs (Intel Xeon).", "a learned potential's quench of 6 small cells in LAMMPS (81 atoms): 399 s on 4 vCPUs (AMD EPYC).", "r²SCAN relaxation, 6 runs (79 to 81 atoms): 15 to 29 s each on 16 vCPUs (AMD EPYC, Intel Xeon).", "r²SCAN single point, 6 runs (79 to 81 atoms): 5 to 9 s each on 16 vCPUs (AMD EPYC, Intel Xeon).", "HSE06 single point, 6 runs (79 to 81 atoms): 12 to 14 s each on 16 vCPUs (AMD EPYC)."]}